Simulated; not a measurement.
{"formula": "NbSe2", "space_group": "P6_3/mmc", "property": "magnetic moments under pressure", "method": {"name": "r²SCAN+rVV10, from cells of slightly less and more volume with the shape and atoms relaxed, at 0 K", "program": "dft", "known_error": "In our tests of r²SCAN on three strongly magnetic metals, the net moment's fall with pressure was within 12% of the measured one in two of them, but three times too small in YFe₂, and in 29 crystals whose d ln m/d ln V was 1 or more, another meta-GGA found no magnetic order in half, and typically differed by a factor of two in the rest."}, "notes": ["Its molecules, chains or layers are only weakly bound to one another, so the modulus, and any slope per GPa, is rough.", "The remaining notes are on the crystal's structure and ground state.", "r²SCAN+rVV10 can give a metal moments that are too large, or that the real one lacks, and can choose the wrong order."], "caution": "The crystal's structure or ground state is in some doubt; see the notes after the results.", "structure": {"cell": {"a": 3.481, "c": 25.187}, "sites": [["Nb", "2a", 0, 0, 0], ["Nb", "2b", 0, 0, 0.25], ["Se", "4f", "1/3", "2/3", 0.0655], ["Se", "4f", "1/3", "2/3", 0.6842]], "relaxed_in": "r²SCAN+rVV10", "starting_structure": "a calculated one from the Materials Project"}, "values": {"log_moment_slope_with_log_volume": 2.17, "hydrostatic_bulk_modulus_GPa": 36.3}, "ground_state": {"method": "r²SCAN+rVV10", "program": "dft", "energy_above_hull_meV_per_atom": 21, "magnetic_order": "antiferromagnetic"}, "notes_on_the_results": {"notes": ["With 2% less and more volume (steps of 0.02 in ln V), and the shape and atoms relaxed, in the same magnetic order, the pressure changes by +0.80 and −0.65 GPa, which is a bulk modulus of 36.3 GPa. Each 1% of volume changes a by 0.15% and c by 0.71%.", "The integral of the spin density's size, which is 0.12 μB per atom, changes by −4.77% when squeezed and by +3.90% when stretched, so d ln m/d ln V is 2.17.", "The remaining notes are on the crystal's structure and ground state.", "The crystal lies 21 meV per atom above another structure of this formula, a measured one (COD 1539310) in space group P6_3/mmc too but with its atoms arranged differently.", "In its magnetic order, a distortion shifts atoms by up to 0.01 Å, which is averaged out in the structure that is given."]}, "run_times": {"this_property": ["r²SCAN+rVV10 relaxation in a fixed cell, 8 runs (48 atoms, 84 k-points, spin-polarised): from 3.0 min (3 steps) to 4.9 min (5 steps) on 16 vCPUs (AMD EPYC), summing to 30 min."]}}